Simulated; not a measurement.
{"formula": "K3PaU2As6", "space_group": "C2/m", "property": "orbital make-up of the electronic states", "method": {"name": "r²SCAN+rVV10, with Löwdin's projections of the states", "program": "our DFT code", "known_error": "In our tests on 61 crystals, our DFT code and VASP agreed within 0.05 eV on a centre and 1 point on a share nine times in ten, but another choice of orbitals often changes a share by 10 to 60% of itself, and typically moves a centre by 0.1 eV, or by 0.3 for an early metal's d and 0.7 for a metal's p."}, "notes": ["Our DFT code projects the states on free atoms' orbitals, made orthogonal by Löwdin's method, and our own script averages over energy, so counts and shares are approximate.", "A shell's centre is the mean energy of the middle 80% of its filled states, over all its element's atoms, and its marks are the means around their 10% and 90% points. Its count includes its share of the bonds, so a formally empty shell has one too.", "Energies are from the valence-band top, and states are counted down to −12 eV, or −17 for K 3p, Pa 6d, U 6d, As 4s and As 4p. A shell may have gaps between its marks, so its centre is a mean and needn't be a level. Weight in a distant band can pull a mark far out, and the centre too.", "In reality the 5f states of Pa and U are much changed by spin–orbit coupling and by correlation, which are left out, so their figures are only a rough guide.", "The shares of the highest filled and the lowest empty state are means over any states that are degenerate with them. Those within 0.3 eV can differ, since a flatter band nearby can outweigh that state.", "The rest of the states lies in shells that aren't named, such as most elements' outer s, or in no orbital, as between the atoms. Most metals' empty p shells aren't projected on, so their neighbours' counts and shares take in part of that weight.", "The d shells of Pa and U are wide enough to take in part of the neighbours' states, so their weight in the filled states can be too high.", "The remaining notes are on the crystal's structure and ground state.", "Few compounds of Pa have been made, so a missing competing phase is likelier than usual.", "A partly filled 5f shell has several states in r²SCAN, and a calculation can end in one that is up to 0.1 eV per atom above the lowest, with another gap and another ranking of the magnetic orders.", "The ground state's moments on uranium are the spins alone, without the orbital moments that spin–orbit coupling brings. The real moments on uranium, and their order, may be quite different, or they may vanish.", "r²SCAN+rVV10 can choose the wrong magnetic order, or give one to a crystal that really has none."], "caution": "The crystal's structure or ground state is in some doubt; see the notes after the results.", "structure": {"cell": {"a": 7.357, "b": 12.743, "c": 7.897, "beta": 108.09}, "sites": [["K", "2a", 0, 0, 0], ["K", "4g", 0, 0.3334, 0], ["Pa", "2d", 0, 0.5, 0.5], ["U", "4h", 0, 0.1666, 0.5], ["As", "4i", 0.2283, 0, 0.6896], ["As", "8j", 0.2306, 0.3325, 0.6895]], "relaxed_in": "r²SCAN+rVV10", "starting_structure": "a calculated one from the Alexandria database"}, "values": {"filled_shells": {"K 3p": {"electrons_per_atom": 6.0, "centre_eV": -13.7, "lower_mark_eV": -13.8, "upper_mark_eV": -13.6}, "Pa 6d": {"electrons_per_atom": 2.9, "centre_eV": null, "lower_mark_eV": null, "upper_mark_eV": -0.9}, "Pa 5f": {"electrons_per_atom": 1.6, "centre_eV": -0.63, "lower_mark_eV": -2.3, "upper_mark_eV": -0.2}, "U 6d": {"electrons_per_atom": 2.7, "centre_eV": null, "lower_mark_eV": null, "upper_mark_eV": -0.9}, "U 5f": {"electrons_per_atom": 2.8, "centre_eV": -0.48, "lower_mark_eV": -1.3, "upper_mark_eV": -0.2}, "As 4s": {"electrons_per_atom": 1.5, "centre_eV": -9.31, "lower_mark_eV": -9.9, "upper_mark_eV": -8.2}, "As 4p": {"electrons_per_atom": 3.7, "centre_eV": -1.32, "lower_mark_eV": -2.6, "upper_mark_eV": -0.3}}, "shares_within_0.3_eV_of_the_valence_band_top_percent": {"U 5f": 52, "As 4p": 38, "Pa 5f": 7, "U 6d": 1, "the rest": 2}, "shares_within_0.3_eV_of_the_conduction_band_bottom_percent": {"U 5f": 62, "Pa 5f": 17, "As 4p": 13, "Pa 6d": 3, "U 6d": 3, "As 4s": 1, "the rest": 3}, "shares_of_the_highest_filled_state_percent": {"As 4p": 63, "U 5f": 17, "Pa 5f": 17, "the rest": 2}, "shares_of_the_lowest_empty_state_percent": {"U 5f": 68, "As 4p": 9, "Pa 6d": 8, "U 6d": 6, "Pa 5f": 6, "As 4s": 1, "the rest": 3}}, "ground_state": {"method": "r²SCAN+rVV10", "program": "our DFT code", "energy_above_hull_meV_per_atom": 26, "magnetic_order": "antiferromagnetic"}, "notes_on_the_results": {"notes": ["Part of Pa 6d lies far down, among the s bands, which pull its lower mark down to −9.5 eV, and can pull its centre too, which comes out at −2.79 eV, so neither is given as a value.", "Part of U 6d lies far down, among the s bands, which pull its lower mark down to −9.5 eV, and can pull its centre too, which comes out at −2.77 eV, so neither is given as a value.", "The highest energy at which K 3p holds most of the states is −13.60 eV, and the next band begins 3.05 eV above that.", "The remaining notes are on the crystal's structure and ground state.", "At its size, the gap in r²SCAN+rVV10 is typically 20 to 40% too narrow, by our tests, and can be under half the real one."]}, "run_times": {"this_property": ["Our DFT code, r²SCAN+rVV10 single point with density of states (12 atoms, 100 k-points, 648-point k-mesh for the density of states, spin-polarised): 4.5 min on 16 vCPUs (Intel Xeon)."]}}